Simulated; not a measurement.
{"formula": "RbWO2F3", "space_group": "Imma", "property": "relaxed structure and formation energy", "method": {"name": "r²SCAN", "program": "dft", "known_error": "On oxides and halides in our tests, it missed measured formation enthalpies by 0.07 eV per atom and volumes by 1% on average. Its competing phases and elements may have used any of our builds. Put on one zero, their energies agreed within 0.13 meV per atom in nine of ten, but about one magnetic run in fifty ended in another state."}, "notes": ["A learned potential took the relaxation's first steps, and DFT finished it. No distortion of lower symmetry was looked for, except any that an order of spins or orbitals brings, so the crystal may be unstable against one.", "The values with spin–orbit coupling rest on a further run, with no atom moved. All the others leave it out.", "The hull is built from a list of measured and predicted phases of these elements, in the same method. Most of those were relaxed by a learned potential and then loosely by DFT, which in a few left the potential's cell as it was.", "In our tests the cohesive energies of 22 transition metals missed by 0.4 eV per atom on average, and a compound carries its elements' errors in proportion.", "A label such as F1 counts that element's sites, in the structure's order.", "The formation energy is relative to bcc Rb, bcc W, O₂ molecules and F₂ molecules.", "Our list of phases has no other structure of this formula, so none was compared.", "In a wide-gap oxide of Ti, V, Nb, Ta, Mo or W, the gap in r²SCAN is typically 0 to 15% below the measured edge of absorption, by our tests.", "With spin–orbit coupling a gap in r²SCAN is usually too narrow, so it needn't be nearer the real one than the gap without."], "values": {"formation_energy_eV_per_atom": -2.79, "energy_above_hull_meV_per_atom": 12, "cohesive_energy_eV_per_atom": 5.22, "band_gap_eV": 4.58, "gap_is_direct": false, "least_direct_gap_eV": 4.6, "density_g_per_cm3": 4.98, "volume_Å3_per_atom": 17.08, "magnetic_order": "none", "formation_energy_with_spin_orbit_eV_per_atom": -2.78, "band_gap_with_spin_orbit_eV": 4.44, "least_direct_gap_with_spin_orbit_eV": 4.46, "dimensions_of_bonding": 3, "is_polar": false, "nearest_neighbours_Å": {"W–O": 1.72, "W–F": 1.91, "Rb–O": 2.84}, "neighbours": {"Rb": "6 O (2 at 2.84 and 4 at 3.64 Å) and 6 F (2 at 3.10 and 4 at 3.11 Å)", "W": "2 O at 1.72 Å (102° apart) and 4 F (2 at 1.91 and 2 at 2.15 Å) [WO₂F₄ octahedron, uneven bonds, angles 79 to 102°]", "O": "1 W at 1.72 Å and 3 Rb (1 at 2.84 and 2 at 3.64 Å)", "F1": "2 W at 2.15 Å (180° apart)", "F2": "1 W at 1.91 Å and 3 Rb (1 at 3.10 and 2 at 3.11 Å)"}, "lowest_mixture_of_other_formulas": [{"formula": "Rb2WO2F4", "space_group": "Ama2", "share_of_atoms": 0.551, "formation_energy_eV_per_atom": -2.891, "structure_is_by_analogy": true}, {"formula": "RbW2O2F9", "space_group": "P2/c", "share_of_atoms": 0.286, "formation_energy_eV_per_atom": -2.909, "structure_is_from": "OQMD"}, {"formula": "WO3", "space_group": "Pbcn", "share_of_atoms": 0.163, "formation_energy_eV_per_atom": -2.313, "structure_is_from": "the Materials Project"}], "energy_above_that_mixture_meV_per_atom": 12}, "structure": {"cell": {"a": 5.562, "b": 6.319, "c": 13.604}, "sites": [["Rb", "4e", 0, 0.25, 0.6293], ["W", "4e", 0, 0.25, 0.1293], ["O", "8i", 0.2397, 0.25, 0.0499], ["F", "4c", 0.25, 0.25, 0.25], ["F", "8h", 0, 0.042, 0.8358]], "relaxed_in": "r²SCAN", "before_relaxation": {"source": "a calculated one from the Open Quantum Materials Database", "space_group": "Imma", "cell": {"a": 5.41, "b": 6.147, "c": 13.203}, "sites": [["Rb", "4e", 0, 0.25, 0.6375], ["W", "4e", 0, 0.25, 0.1239], ["O", "8i", 0.2495, 0.25, 0.0416], ["F", "4c", 0.25, 0.25, 0.25], ["F", "8h", 0, 0.0521, 0.8395]]}}, "notes_on_the_results": {"notes": ["Through its 2 O and 4 F, W shares corners with 2 W (W–F–W 180°). That count leaves out Rb.", "The relaxed crystal is itself among the listed phases, one from OQMD.", "No moments survive from a start with parallel spins.", "The band gap is indirect, from the zone-boundary point k = (0, 0, 1) to a point near k = (0, 0.43, 0). The least direct gap lies at the zone-boundary point k = (0, 0.5, 0.5). Here k is in the reciprocal axes of the conventional cell."]}, "run_times": {"relaxation_and_ground_state": ["The learned potential PET-MAD, first guess at the structure, which DFT may not use (14 atoms): 9 s on 4 vCPUs (AMD EPYC).", "r²SCAN single point, 3 runs (14 atoms): from 4 s (32 k-points) to 9 s (160 k-points) on 4 vCPUs (AMD EPYC), summing to 22 s.", "r²SCAN relaxation (14 atoms, 48 k-points, 6 steps): 14 s on 4 vCPUs (Intel Xeon).", "r²SCAN single point with band energies (14 atoms, 48 k-points, bands at 62 k-points): 10 s on 16 vCPUs (Intel Xeon).", "r²SCAN single point with band energies (14 atoms, 48 k-points, bands at 19 k-points): 7 s on 4 vCPUs (AMD EPYC).", "r²SCAN+SOC single point with band energies, 2 runs (14 atoms, 32 k-points): 5 s (bands at 10 k-points) and 14 s (with a search for the band edges over many further k-points) on 16 vCPUs.", "Together these used 11 vCPU-minutes."]}}